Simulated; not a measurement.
{"formula": "V2MnGa", "space_group": "Immm", "property": "optical response and colour of a metal", "method": {"name": "r²SCAN", "program": "dft", "known_error": "In our tests on 21 metals, its reflectance near 633 nm missed the measured one by 4 percentage points in the median, but by 19 to 28 in copper, TiN and AuAl₂, and in an earlier test by 38 in VN."}, "notes": ["The spectrum is that of independent particles, without local fields or spin–orbit coupling. The free electrons' damping isn't calculated, but taken as 0.1 eV. The transitions between bands are smeared by 0.1 eV, and their lifetimes, which would smooth peaks and dips, are left out.", "A reflectance is a flat surface's at normal incidence, and the colour is that of its mirror reflection in daylight. They and ε are means over polarisations. The film is free-standing and has that mean ε, and the sunlight is AM1.5G. The sphere is far smaller than the wavelength, and a value for a range is a mean over photon energy.", "These are the figures of the magnetic order that is given, and can change much with that order. The plasma energy and colour can be far off if the moments are false.", "The lowest plasmon is taken as the first energy at which ε₁ rises through zero with an ε₂ under 2, or under 5 if that zero is sharp. The strongest peak of energy loss can lie far higher. Over 8 eV ε₁ often grazes zero, so the plasmon can be many eV wide, and another zero could have counted. Its energy hasn't been tested against measurement.", "The remaining notes are on the crystal's structure and ground state.", "r²SCAN can give a metal moments that are too large, or that the real one lacks, and can choose the wrong order.", "r²SCAN's large moments on V made several metals' volumes over 5% too large in our tests."], "values": {"unscreened_plasma_energy_of_free_electrons_eV": 3.3, "least_unscreened_plasma_energy_over_polarisations_eV": 2.4, "polarisation_of_plasmon_and_onset": "along a", "lowest_plasmon_eV": 18.11, "interband_onset_eV": null, "reflectance_percent": {"450 nm": 56, "550 nm": 54, "633 nm": 53, "650 nm": 53}, "permittivity_at_633_nm": {"ε1": 12, "ε2": 26}, "interband_ε2": {"0.5 eV": 33, "0.75 eV": 19, "1 eV": 17, "1.25 eV": 15, "1.5 eV": 23, "2 eV": 26, "3 eV": 22, "5 eV": 9.4}, "colour_CIELAB": {"L*": 79, "a*": -1, "b*": -2, "C*": 2}, "sunlight_absorbed_by_an_opaque_piece_percent": 46, "daylight_through_a_10_nm_film_percent": 16, "width_of_hyperbolic_range_eV": 0.0, "absorption_of_a_small_sphere_in_water_um2_per_um3": {"400 to 700 nm": 9.4, "700 to 1350 nm": 3.8}, "mean_interband_ε2_from_800_to_2500_nm": 19}, "structure": {"cell": {"a": 3.18, "b": 4.133, "c": 8.375}, "sites": [["V", "4i", 0, 0, 0.2425], ["Mn", "2b", 0, 0.5, 0.5], ["Ga", "2d", 0.5, 0, 0.5]], "relaxed_in": "r²SCAN", "starting_structure": "a calculated one from the Alexandria database"}, "ground_state": {"method": "r²SCAN", "program": "dft", "energy_above_hull_meV_per_atom": 41, "magnetic_order": "antiferromagnetic"}, "notes_on_the_results": {"notes": ["The free electrons' plasma energy is 3.30 eV (4.1 along a, 3.2 along b and 2.4 along c). The plasmon is given for light polarised along a, where the crystal conducts best. That polarisation's ε₁ first rises through zero at 1.05 eV, but with an ε₂ of 17 that is too damped to count as a plasmon. The lowest zero that is sharp, or has little loss, is the plasmon at 18.11 eV.", "Up to 8 eV, the mean ε₂ of the transitions between bands has a local peak of 28 at 2.4 eV. For light polarised along a, the ε₂ of the transitions between bands is already over 1 at 0.3 eV, the lowest energy that is looked at, so no onset is given. A clear window, in which it stays under 1 just above the plasmon, is looked for only where the plasmon lies under 5 eV.", "The absorption of a small sphere of it in water has no strong, clear peak between 0.5 and 5 eV, but rises to 56 μm² per μm³ by 5 eV. The sphere's plasmon needs ε₁ near −3.5 and a small ε₂.", "From 2.48 eV to 2.94 eV, ε₁ is negative for one polarisation and positive for another, and that is the widest of several such stretches. But to count as hyperbolic it has to be larger in size than ε₂ in both, and no such range is 0.05 eV wide. Within that stretch it comes nearest at 2.74 eV, where ε is 4.7 + 23i along a, 3.3 + 24i along b and −4.8 + 24i along c."]}, "run_times": {"this_property": ["r²SCAN single point with independent-particle optics (8 atoms, 780 k-points, 390-point k-mesh for the optics, 121 bands, k·p interpolation between the k-points, spin-polarised): 59 s on 16 vCPUs (AMD EPYC)."]}}